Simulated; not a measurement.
{"formula": "KAg11V4O16", "space_group": "Pbca", "property": "a calculation that gave no result", "of": "relaxed structure and ground state", "method": {"name": "BEEF-vdW", "program": "VASP 6.6.1", "in_general": "The crystal is relaxed with density functional theory in VASP, a plane-wave PAW code, using BEEF-vdW, a nonlocal van der Waals functional that was trained on molecules, solids and surfaces, with spin. DFT starts from a learned potential's guess (PET-MAD or PET-OMat) where that lies near the starting structure, and from the starting structure too where the guess goes far. A few collinear magnetic orders are tried wherever a moment survives, and the relaxation keeps the starting symmetry unless such an order lowers it. All this is at 0 K, for perfectly ordered crystals, without zero-point energy, spin–orbit coupling or a Hubbard U. VASP gives the energies, forces and stresses, and our own optimiser moves the atoms and the cell, with the stress corrected for the finite cutoff."}, "notes": ["Its times may leave out other runs that it had begun."], "structure": {"relaxed_in": null, "starting_structure": "a measured one from the Crystallography Open Database", "before_relaxation": {"space_group": "Pbca", "cell": {"a": 10.545, "b": 16.533, "c": 10.629}, "sites": [["K", "4a", 0, 0, 0], ["Ag", "4b", 0, 0, 0.5], ["Ag", "8c", 0.0185, 0.133, 0.2771], ["Ag", "8c", 0.0263, 0.632, 0.7862], ["Ag", "8c", 0.2149, 0.6259, 0.9903], ["Ag", "8c", 0.2156, 0.1233, 0.4781], ["Ag", "8c", 0.2449, 0.2462, 0.7547], ["V", "8c", 0.0012, 0.2316, 0.9866], ["V", "8c", 0.2405, 0.001, 0.7363], ["O", "8c", 0.0813, 0.6674, 0.421], ["O", "8c", 0.0836, 0.0002, 0.6836], ["O", "8c", 0.0892, 0.2055, 0.5844], ["O", "8c", 0.104, 0.1804, 0.8909], ["O", "8c", 0.104, 0.7136, 0.1089], ["O", "8c", 0.185, 0.0844, 0.1836], ["O", "8c", 0.1846, 0.5846, 0.6779], ["O", "8c", 0.2436, 0.0029, 0.8977]]}}, "notes_on_the_results": {"notes": ["It was stopped before it finished."]}, "run_times": {"this_calculation": ["The learned potential PET-OMat, first guess at the structure, which DFT may not use (128 atoms): 26 s on 4 vCPUs (AMD EPYC).", "VASP, BEEF-vdW single point, 5 runs (128 atoms): from 78 min (4 k-points, spin-polarised, light settings) to 6.8 h (18 k-points) on 32 vCPUs, summing to 15 h.", "The learned potential PET-OMat, finite-difference Hessian to precondition DFT's relaxation, 2 runs (128 atoms): 28 to 48 s each on 4 vCPUs.", "VASP, BEEF-vdW relaxation, 2 runs (128 atoms, 4 k-points): 7.1 h (6 steps) and 8.9 h (11 steps) on 32 vCPUs.", "VASP, BEEF-vdW single point with band energies, unfinished, 2 runs (128 atoms): 10 h (8 k-points) and 10 h (18 k-points) on 32 vCPUs (AMD EPYC).", "Together these used 1619 vCPU-hours."]}}